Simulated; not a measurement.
{"formula": "NaLaTeS", "space_group": "R-3m", "property": "effective masses", "method": {"name": "r²SCAN+rVV10 without spin–orbit coupling or phonons, as the bare bands' conductivity masses, averaged over each edge's carriers at 300 K", "program": "The DFT code and BoltzTraP2 26.3.1", "known_error": "In our tests against HSE06 with spin–orbit coupling, r²SCAN's mean masses were 8% off for the electrons of 12 semiconductors and 13% off for the holes of nine, which were mostly too light."}, "notes": ["A carrier's mass is the harmonic mean over directions.", "The distance to the next band is the least at one k-point, among the states within 0.1 eV of the edge.", "Spin–orbit coupling on its heavy atoms can change the masses markedly.", "Coordinates of k are in the reciprocal axes of the conventional cell.", "The remaining notes are on the crystal's structure and ground state.", "The gap in r²SCAN+rVV10 is typically 20 to 30% too narrow, by our tests.", "With spin–orbit coupling a gap in r²SCAN+rVV10 is usually too narrow, so it needn't be nearer the real one than the gap without."], "values": {"electron_mass_mₑ": 1.5, "electron_masses_by_direction_mₑ": {"in the ab plane": 1.0, "along c": 11}, "electron_density_of_states_mass_mₑ": 3.7, "effective_density_of_conduction_states_at_300_K_per_cm3": 1.8e+20, "conduction_bottom_at": "near k = (0.33, 0.33, 0)", "distance_to_the_next_conduction_band_eV": 0.62, "hole_mass_mₑ": 2.0, "hole_masses_by_direction_mₑ": {"in the ab plane": 1.6, "along c": 5.0}, "hole_density_of_states_mass_mₑ": 4.7, "effective_density_of_valence_states_at_300_K_per_cm3": 2.6e+20, "valence_top_at": "near k = (0.1, 0, 0.33)", "distance_to_the_next_valence_band_eV": 0.03}, "structure": {"cell": {"a": 4.824, "c": 35.806}, "sites": [["Na", "6c", 0, 0, 0.1954], ["La", "6c", 0, 0, 0.383], ["Te", "6c", 0, 0, 0.1066], ["S", "6c", 0, 0, 0.3031]], "relaxed_in": "r²SCAN+rVV10", "starting_structure": "a calculated one from the Alexandria database"}, "ground_state": {"method": "r²SCAN+rVV10", "program": "dft", "energy_above_hull_meV_per_atom": 26, "magnetic_order": "none"}, "run_times": {"this_property": ["r²SCAN+rVV10 single point with band energies, 3 runs (8 atoms, 49 k-points): from 13 s (bands at 2 k-points) to 19 s (bands at 42 k-points) on 4 vCPUs (Intel Xeon), summing to 48 s.", "r²SCAN+rVV10 single point with band energies, 4 runs (8 atoms, 49 k-points): from 10 s (bands at 219 k-points) to 18 s (bands at 320 k-points) on 16 vCPUs (Intel Xeon), summing to 57 s.", "BoltzTraP2, band interpolation and Boltzmann transport (8 atoms, 6 bands, 487 irreducible k-points): 15 s on 4 vCPUs (AMD EPYC).", "Together these used 19 vCPU-minutes."]}}